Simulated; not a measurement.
{"formula": "Cu7V6O19", "space_group": "P-1", "property": "magnetic ground state among collinear orders", "method": {"name": "r²SCAN+U (U = 3 eV on Cu and 1 eV on V)", "program": "dft", "known_error": "It can choose the wrong order, or give one to a crystal that really has none, and on three antiferromagnets of divalent Cu in our tests, r²SCAN with a U made the strongest coupling 1.3 to 1.9 times the measured one. Its competing phases and elements may have used one too. Put on one zero, their energies agreed within 0.13 meV per atom in nine of ten, but about one magnetic run in fifty ended in another state."}, "notes": ["The moments are spins alone, and a site's is that within a sphere whose radius is about 0.4 of its atom's shortest bond.", "A label such as Cu1 counts that element's sites, in the structure's order.", "In our tests on ten oxides and oxychlorides of divalent Cu, the gap in r²SCAN with a U missed measured ones by 0.4 eV on average, and was from 1.0 too narrow to 0.4 too wide.", "With a U, an order of the d orbitals can distort a crystal far more than it really does."], "caution": "Some of these results are doubtful; see the notes after them.", "structure": {"cell": {"a": 7.217, "b": 7.735, "c": 7.784, "alpha": 111.37, "beta": 108.3, "gamma": 106.55}, "sites": [["Cu", "1a", 0, 0, 0], ["Cu", "2i", 0.1336, 0.8032, 0.3159], ["Cu", "2i", 0.1786, 0.3126, 0.5109], ["Cu", "2i", 0.3274, 0.5252, 0.2053], ["V", "2i", 0.1926, 0.7124, 0.8779], ["V", "2i", 0.3194, 0.1308, 0.8409], ["V", "2i", 0.4838, 0.1702, 0.289], ["O", "1d", 0.5, 0, 0], ["O", "2i", 0.0359, 0.4879, 0.1941], ["O", "2i", 0.0747, 0.8686, 0.7765], ["O", "2i", 0.1592, 0.2031, 0.7074], ["O", "2i", 0.2148, 0.9219, 0.1442], ["O", "2i", 0.2645, 0.6168, 0.6754], ["O", "2i", 0.324, 0.2475, 0.0942], ["O", "2i", 0.3475, 0.9389, 0.6184], ["O", "2i", 0.4036, 0.6804, 0.063], ["O", "2i", 0.4514, 0.3006, 0.4912]], "relaxed_in": "r²SCAN+U (U = 3 eV on Cu and 1 eV on V)", "starting_structure": "a calculated one from the Open Quantum Materials Database"}, "values": {"magnetic_order": "antiferromagnetic", "kind_of_order_is_decided_in_this_method": true, "net_moment_μB_per_formula_unit": 0.0, "site_moments_μB": {"Cu1": [0.66, -0.66], "O3": [0.06, -0.06], "O5": [0.06, -0.06]}, "list_of_orders": [{"order": "the ground state's order (spins opposed in all of the Cu1–Cu1 pairs at 7.22 Å, none at 7.73 Å and all at 7.78 Å)", "energy_meV_per_magnetic_atom": -4.1}, {"order": "spins opposed in all of the Cu1–Cu1 pairs at 7.22 Å, all at 7.73 Å and none at 7.78 Å", "energy_meV_per_magnetic_atom": -4.1}, {"order": "spins opposed in all of the Cu1–Cu1 pairs at 7.22 Å, none at 7.73 Å and none at 7.78 Å", "energy_meV_per_magnetic_atom": -4.1}, {"order": "spins opposed in all of the Cu1–Cu1 pairs at 7.22 Å, all at 7.73 Å and all at 7.78 Å", "energy_meV_per_magnetic_atom": -4.0}, {"order": "parallel spins", "energy_meV_per_magnetic_atom": 0}]}, "ground_state": {"method": "r²SCAN+U", "program": "dft", "energy_above_hull_meV_per_atom": 0}, "notes_on_the_results": {"notes": ["By their coarse meshes of k-points, the list's energies can be several meV off.", "The crystal's relaxation began in space group R-3 with 32 atoms in the primitive cell, and didn't keep that symmetry.", "Spins are opposed in all of the Cu1–Cu1 pairs at 7.22 Å and in none at 7.73 Å. The spins form alternating (1 0 −1) layers, 6.1 Å apart. With its spins parallel, the net moment is 1.00 μB per formula unit, which counts the spin outside the spheres too.", "This is the lowest state found from nine collinear starts. The list's distances and energies, per magnetic atom, are from rougher runs with fewer k-points, on the structure relaxed from parallel spins. With the full k-points, and relaxed only where that promised a gain, this state lies 4.1 meV per magnetic atom below parallel spins. Relaxing this order promised next to no gain, so its structure is the one to which the parallel start relaxed. The list leaves out further states, from −0.1 up. The atoms that count as magnetic here are 1/7 of the Cu.", "The electrons with a U may settle in several states, and this is the lowest that a search found in this cell. The orbitals with a U have less symmetry than the starting structure, and the atoms were free to follow. A run that starts from free atoms' orbitals, with high parallel spins, ends instead in a metal. That lies 4 meV per atom above the lowest state that a search of the orbitals finds, with both on a starting guess that a learned potential had relaxed and DFT hadn't."]}}